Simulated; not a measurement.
{"formula": "RbIn4", "space_group": "I4/mmm", "property": "electric field gradients and quadrupole couplings", "method": {"name": "r²SCAN", "program": "dft", "known_error": "In our tests on 74 crystals, 83 quadrupole couplings of various elements lay typically 10% from the measured ones, and within 25% four times in five, though small ones can be far off."}, "notes": ["The gradients are for atoms at rest. Vzz is the tensor's principal value of largest size. A coupling is the size of eQVzz/h, for the isotope's tabulated quadrupole moment Q (Stone, IAEA, INDC(NDS)-0833, 2021). A site's number counts its element's sites in the structure's order.", "Spin–orbit coupling is left out, which can move the gradients at and beside In. In our tests it moved some heavy elements' by next to nothing, and Bi's in Bi₂Se₃ by over half."], "caution": "Some of these results are doubtful; see the notes after them.", "structure": {"cell": {"a": 4.929, "c": 12.748}, "sites": [["Rb", "2a", 0, 0, 0], ["In", "4d", 0, 0.5, 0.25], ["In", "4e", 0, 0, 0.3861]], "relaxed_in": "r²SCAN", "starting_structure": "a calculated one from the Materials Project"}, "values": {"sites": {"Rb": {"Vzz_1e21_V_per_m2": 1.02, "asymmetry": 0.0, "isotope": "87Rb", "quadrupole_coupling_size_MHz": 3.29, "highest_NQR_line_MHz": 1.65}, "In1": {"Vzz_1e21_V_per_m2": -9.03, "asymmetry": 0.0, "Vzz_axis": "along c", "isotope": "115In", "quadrupole_coupling_size_MHz": 169, "highest_NQR_line_MHz": 28.1}, "In2": {"Vzz_1e21_V_per_m2": -6.8, "asymmetry": 0.0, "Vzz_axis": "along c (towards a neighbouring In)", "isotope": "115In", "quadrupole_coupling_size_MHz": 127, "highest_NQR_line_MHz": 21.2}}}, "ground_state": {"method": "r²SCAN", "program": "dft", "energy_above_hull_meV_per_atom": 0, "magnetic_order": "none"}, "notes_on_the_results": {"notes": ["By Löwdin's projections, In1's p orbital along the axis of Vzz holds 0.76 electrons, and the two across it 0.58 each on average; In2's p orbital along the axis of Vzz holds 0.77 electrons, and the two across it 0.70 each on average. These counts move charge from anions to cations, so they compare only between sites with like neighbours, and to about 0.03 electron. In our tests an imbalance of under 0.2 electron followed the gradient poorly.", "At Rb, a coarser mesh of k-points may change the gradient by up to a quarter, or by 0.04 × 10²¹ V/m² where it is small."]}, "run_times": {"this_property": ["r²SCAN single point with electric field gradients (5 atoms, 3,087 k-points): 6 s on 16 vCPUs (AMD EPYC).", "r²SCAN single point with electric field gradients (5 atoms, 1,200 k-points): 7 s on 4 vCPUs (AMD EPYC).", "r²SCAN single point (5 atoms, 576 k-points): 10 s on 4 vCPUs (AMD EPYC).", "Together these used 2.7 vCPU-minutes."]}}